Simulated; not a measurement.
{"formula": "Li2NbO3", "space_group": "C2/m", "property": "band gap under pressure", "method": {"name": "r²SCAN, from cells of slightly less and more volume with the shape and atoms relaxed, at 0 K", "program": "dft", "known_error": "In our tests of r²SCAN on nine mostly stiff crystals without moments, the gap's dE/d ln V was on average 1.0 eV from the measured one and its dE/dP 7 meV per GPa, though a soft crystal's error per GPa can be many times that."}, "caution": "Some of these results are doubtful; see the notes after them.", "structure": {"cell": {"a": 5.215, "b": 8.829, "c": 5.223, "beta": 107.83}, "sites": [["Li", "2a", 0, 0, 0], ["Li", "2d", 0, 0.5, 0.5], ["Li", "4g", 0, 0.3435, 0], ["Nb", "4h", 0, 0.1494, 0.5], ["O", "4i", 0.2538, 0, 0.7631], ["O", "8j", 0.237, 0.1733, 0.2733]], "relaxed_in": "r²SCAN", "starting_structure": "a calculated one from the Open Quantum Materials Database"}, "values": {"gap_slope_with_pressure_meV_per_GPa": -23.1, "gap_slope_with_log_volume_eV": 2.59, "least_direct_gap_slope_with_log_volume_eV": null, "hydrostatic_bulk_modulus_GPa": 112}, "ground_state": {"method": "r²SCAN", "program": "dft", "energy_above_hull_meV_per_atom": 76, "band_gap_eV": 0.77, "magnetic_order": "none"}, "notes_on_the_results": {"notes": ["With 2% less and more volume (steps of 0.02 in ln V), and the shape and atoms relaxed, the pressure changes by +2.35 and −2.14 GPa, which is a bulk modulus of 112 GPa. Each 1% of volume changes a by 0.31%, b by 0.23% and c by 0.50%, and the angles too.", "The r²SCAN gap changes by −54 meV when squeezed and by +50 meV when stretched, so dE/d ln V is 2.59 eV and dE/dP is −23.1 meV per GPa.", "The least direct gap changes by −29 meV when squeezed and by +9 meV when stretched. Those make no single slope. The squeezed side alone gives a dE/d ln V of 1.46 eV and the stretched side 0.47, and neither counts as a result.", "The remaining notes are on the crystal's structure and ground state.", "At its size, the gap in r²SCAN is typically 20 to 40% too narrow, by our tests, and can be under half the real one."]}, "run_times": {"this_property": ["r²SCAN relaxation in a fixed cell, 7 runs (12 atoms, 336 k-points): from 9 s (2 steps) to 20 s (6 steps) on 16 vCPUs (AMD EPYC), summing to 98 s.", "r²SCAN single point with band energies, 3 runs (12 atoms): from 15 s (216 k-points, bands at 78 k-points) to 17 s (192 k-points, bands at 78 k-points) on 4 vCPUs (AMD EPYC), summing to 49 s.", "Together these used 29 vCPU-minutes."]}}